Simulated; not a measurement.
{"formula": "Ag2GaAlS4", "space_group": "I-4", "property": "point defect", "of": {"defect": "Cr on Ga's site"}, "method": {"name": "r²SCAN supercell at one k-point, searched from several starting structures in PBEsol, corrected for its size, and set against HSE06's band edges", "program": "VASP 6.6.1, with our DFT code for the band edges and the permittivity, and pydefect 0.10.1 for the correction", "known_error": "Twenty-nine levels of Ti to Cu, nearly all in tetrahedral semiconductors, were 0.2 eV from measured ones on average, but both in gaps of over 3.5 eV were 0.8 too high; formation energies were 0.5 eV off for Schottky and Frenkel pairs, nearly all in halides, and a like calculation of neutral oxygen vacancies was 0.8 eV off."}, "notes": ["Charges from +3 to −3 were calculated, in a supercell of 48 atoms whose images lie 10.5 Å apart. There, at one mean-value k-point, away from Γ, VASP relaxed 34 defect structures with PBEsol, and then, with r²SCAN, the best at each charge that the defect held. A relaxation stops, often at its first step in the second functional, once it is predicted to gain under 4 meV more in the first or 8 meV in the second, and that gain is counted. One that runs out of steps may have up to 50 meV left. The size correction (after Kumagai and Oba) uses a static permittivity of 8.2 to 8.3 by axis.", "Where Cr has a partly filled d or f shell, its levels are less sure, since r²SCAN misplaces such a shell.", "The remaining notes are on the crystal's structure and ground state.", "r²SCAN puts Cu's and Ag's filled d levels too high, so such a compound's gap is typically 0.6 to 1.1 eV too narrow, and can close."], "caution": "Some of these results are doubtful; see the notes after them.", "structure": {"cell": {"a": 5.745, "c": 10.36}, "sites": [["Ag", "2a", 0, 0, 0], ["Ag", "2c", 0, 0.5, 0.25], ["Ga", "2b", 0, 0, 0.5], ["Al", "2d", 0, 0.5, 0.75], ["S", "8g", 0.2078, 0.2514, 0.6262]], "relaxed_in": "r²SCAN", "starting_structure": "a calculated one from the Open Quantum Materials Database"}, "values": {"host_band_gap_eV": 2.71, "stable_charges": [1, 0, -1], "transition_levels": [{"charges": "+1/0", "above_valence_band_eV": 0.9, "below_conduction_band_eV": 1.81}, {"charges": "0/-1", "above_valence_band_eV": 1.92, "below_conduction_band_eV": 0.79}], "formation_energy_with_fermi_level_at_valence_band_top_eV": {"+2": 0.86, "+1": 0.32, "0": 1.22, "-1": 3.13, "-2": 6.28}, "formation_energy_with_fermi_level_in_mid_gap_eV": 1.22, "growth_for_these_energies": {"favours_the_defect": "most", "chemical_potentials_from_elements_at_0_K_eV": {"Cr": -1.91, "Ga": -1.47}, "in_equilibrium_with": ["solid AgAlS₂ from the Materials Project", "solid AgCrS₂ (structure by analogy)"]}, "unpaired_electrons": {"+1": 2, "0": 3, "-1": 4}, "capture_of_a_carrier": {"charge_before": 1, "captures": "electron", "zero_phonon_line_eV": 1.81, "relaxation_energy_eV": 0.35, "mean_phonon_energy_meV": 38, "huang_rhys_factor": 9.2, "classical_barrier_to_nonradiative_capture_eV": 1.53, "emission_peak_if_radiative_eV": 1.46, "emission_width_at_300_K_eV": 0.34}}, "ground_state": {"method": "r²SCAN", "program": "our DFT code", "energy_above_hull_meV_per_atom": 1, "magnetic_order": "none"}, "notes_on_the_results": {"notes": ["Aligned by the mean electrostatic potential, HSE06's valence-band top lies 0.52 eV below r²SCAN's, and its conduction-band bottom 0.17 eV above r²SCAN's, whose gap is 2.02 eV with the supercell's settings. Unless it is said below, a deep level stays put while those edges move, so its depth changes by that edge's shift.", "At a charge of +1, with two unpaired electrons and 83% of the atoms' spin on one Cr, it has 4 S at 2.23 Å, where Ga had 4 S at 2.28 Å. At a charge of 0, with three unpaired electrons and 92% of the atoms' spin on one Cr, it has 4 S at 2.30 Å, where Ga had 4 S at 2.28 Å. At a charge of −1, with four unpaired electrons and 95% of the atoms' spin on one Cr, it has 4 S at 2.38 Å, where Ga had 4 S at 2.28 Å.", "These energies put the crystal 1 meV per atom above its competing phases of other formulas, which is within the functional's error, so it is taken as level with them, which narrows the chemical potentials' range or fixes them.", "At a charge of +1 the defect can capture an electron from the conduction-band bottom, which frees 1.81 eV. The atoms then move, by 3.2 amu^½ Å in mass-weighted distance, and give 0.35 eV to phonons, so the emission peaks at 1.46 eV. Of that relaxation, 0.10 eV is the correction for the cell's size, mostly for the ions' polarisation beyond it. The motion and its forces are only those within the cell. By the forces that set off that motion, the phonons' mean energy is 38 meV, and so the Huang–Rhys factor is 9.2. That makes the band 0.27 eV wide at half its height in the cold, and 0.34 eV at 300 K. The two states' parabolas cross 1.5 eV up, which is the classical barrier to capture without light. Any error in HSE06's gap passes into these energies. Stiff modes rule the phonons' mean energy, so the Huang–Rhys factor is a lower bound. This isn't the light of a transition within Cr's own d or f shells, which wasn't calculated. In our tests in GaN, this method's emission peaks were 0.15 to 0.9 eV too low.", "With the Fermi level at the valence-band top, the formation energy is 1.32 eV at a charge of +3 and 12.87 eV at −3. By these runs those charges are never stable, and in a larger cell the defect may not keep them.", "At a charge of +2, where it isn't stable, the last carriers may be the band's own, which only so small a cell holds near the defect. Only the nearest neighbours are listed, so longer bonds may be left out. HSE06 often makes so wide a gap too narrow, by a few tenths of an eV or, in the widest, by over 2 eV, so levels may lie further from one edge or both than is given, and one just inside the true gap may be missed. The edges' error also passes into the formation energies of charged states, and of those with a shallow or localised carrier."]}, "run_times": {"this_property": ["Our DFT code, r²SCAN single point (8 atoms, 4×4×4 k-mesh): 5 s on 4 vCPUs (Intel Xeon 6975P-C).", "Our DFT code, HSE06 single point with band energies (8 atoms, 4×4×4 k-mesh, bands at 2 k-points): 46 s on 16 vCPUs (AMD EPYC).", "Our DFT code, r²SCAN single point with band energies (8 atoms, 5×5×5 k-mesh, bands at 4 k-points): 10 s on 4 vCPUs (AMD EPYC).", "Our DFT code, r²SCAN DFPT Γ-point phonons, permittivity and Born charges with their ground state (8 atoms, 5×5×5 k-mesh, further k-points of its own for the field's response): 37 s on 16 vCPUs (AMD EPYC).", "pydefect, finite-size charge corrections, 37 runs: 1 to 4 s each on 4 vCPUs, summing to 84 s.", "Its runs, timed or not, include those on the perfect crystal, and any on an element, but not those behind its hull of competing phases."]}}